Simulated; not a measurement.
{"formula": "PbSe", "space_group": "Pm-3m", "property": "phonon-limited electrical resistivity", "method": {"name": "An attempt at harmonic phonons and their coupling to the electrons by linear response in PBEsol, with spin–orbit coupling", "program": "dft", "known_error": "In our tests on 16 heavy metals it gave 0.6 to 1.3 times the measured resistivities, and typically 0.85 times."}, "notes": ["The second relaxation and the linear response have no dispersion forces.", "The second relaxation has no spin–orbit coupling.", "It's in PBEsol since we don't run r²SCAN's linear response with spin–orbit coupling."], "structure": {"cell": {"a": 3.739}, "sites": [["Pb", "1a", 0, 0, 0], ["Se", "1b", 0.5, 0.5, 0.5]], "relaxed_in": "r²SCAN+rVV10", "starting_structure": "a calculated one from the Materials Project"}, "values": {"resistivity_300K_microohm_cm": null}, "ground_state": {"method": "r²SCAN+rVV10", "program": "dft", "energy_above_hull_meV_per_atom": 238, "magnetic_order": "none"}, "notes_on_the_results": {"notes": ["No value is given. In PBEsol it has an imaginary harmonic phonon, of 7.9i meV at q = (0.33, 0.33, 0) in the reciprocal axes of the cell that is given. The crystal may distort, or be held by its atoms' own motion, or the functional may be wrong. In that phonon, Se has 99% of the atoms' mean square displacement. Of the mean square motion between Se and its nearest neighbours (Pb), 33% is along the bonds and the rest across them. For the linear response, the crystal was first relaxed again in PBEsol, where its volume is 2.6% smaller.", "The remaining notes are on the crystal's structure and ground state.", "The crystal lies 238 meV per atom above another structure of this formula, a measured one (COD 9011360) in space group Fm-3m.", "Spin–orbit coupling takes the ground state's density of states at the Fermi level from 0.31 to 0.41 per eV per atom."]}, "run_times": {"this_property": ["PBEsol single point (2 atoms, 256 k-points): 4 s on 4 vCPUs (AMD EPYC).", "PBEsol relaxation, 2 runs (2 atoms): 7 s (13×13×13 k-mesh, 5 steps) and 9 s (4,394 k-points, 4 steps) on 4 vCPUs (AMD EPYC).", "PBEsol+SOC DFPT electron–phonon coupling with its ground state, Boltzmann resistivity and Eliashberg equations, stopped early after an imaginary phonon (2 atoms, 1,458 k-points, 54-point q-mesh): 82 s on 60 vCPUs (AMD EPYC).", "Together these used 83 vCPU-minutes."]}}